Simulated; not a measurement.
{"formula": "CrFe", "space_group": "P4/nmm", "property": "magnetic ground state among collinear orders", "method": {"name": "r²SCAN", "program": "dft", "known_error": "On metals of V to Ni other than oxides and halides in our tests, it told rightly whether a magnet has a net moment or is an antiferromagnet in 82 of 96, made strong magnets' net moments 14% too large on average, and gave moments to 13 of 22 that have no magnetic order. Its competing phases and elements may have used any of our builds. Put on one zero, their energies agreed within 0.13 meV per atom in nine of ten, but about one magnetic run in fifty ended in another state."}, "notes": ["The moments are spins alone, and a site's is that within a sphere whose radius is about 0.4 of its atom's shortest bond.", "A label such as Cr1 counts that element's sites, in the structure's order.", "Moments that are too large can reverse the polarisation's sign, as they do in iron.", "r²SCAN puts the magnetic metals Cr, Fe and Co too low in energy beside many of their compounds, so one that has been made can seem unstable, most of all where that element is among its competing phases.", "In our tests r²SCAN made most magnetic metals' net moments too large, a few by over half. A weak moment can be several times too large, and even a large one may not be real."], "caution": "Some of these results are doubtful; see the notes after them.", "structure": {"origin_choice": 2, "cell": {"a": 4.078, "c": 5.921}, "sites": [["Cr", "2a", 0.75, 0.25, 0], ["Cr", "2c", 0.25, 0.25, 0.2384], ["Fe", "2b", 0.75, 0.25, 0.5], ["Fe", "2c", 0.25, 0.25, 0.743]], "relaxed_in": "r²SCAN", "starting_structure": "a calculated one from the Alexandria database"}, "values": {"magnetic_order": "ferrimagnetic", "kind_of_order_is_decided_in_this_method": true, "net_moment_μB_per_formula_unit": 2.71, "magnetisation_T": 1.28, "site_moments_μB": {"Cr1": -2.13, "Cr2": 2.23, "Fe1": 2.86, "Fe2": 2.78}, "spin_polarisation_at_fermi_level_percent": -17, "list_of_orders": [{"order": "the ground state's order (spins opposed in all of the Cr1–Cr2 pairs at 2.48 Å, none of the Fe1–Fe2 pairs at 2.50 Å, all of the Cr1–Fe2 pairs at 2.54 Å, none of the Cr2–Fe1 pairs at 2.56 Å and none of the Cr2–Fe2 pairs at 2.93 Å)", "energy_meV_per_magnetic_atom": -84}, {"order": "spins opposed in all of the Cr1–Cr2 pairs at 2.48 Å, none of the Fe1–Fe2 pairs at 2.50 Å, none of the Cr1–Fe2 pairs at 2.54 Å, all of the Cr2–Fe1 pairs at 2.56 Å and all of the Cr2–Fe2 pairs at 2.93 Å", "energy_meV_per_magnetic_atom": -51}, {"order": "spins opposed in none of the Fe1–Fe2 pairs at 2.50 Å, all of the Cr2–Fe1 pairs at 2.56 Å and none of the Cr2–Fe2 pairs at 2.93 Å (0.8 μB on only half of the Cr)", "energy_meV_per_magnetic_atom": -10.7}, {"order": "parallel spins on Fe1 and Fe2 with Cr2 opposed (0.3 μB on only half of the Cr)", "energy_meV_per_magnetic_atom": 0}]}, "measured": ["Measured on Fe0.5Cr0.5 (alloy, Im-3m): saturation moment per atom 0.93 μB (saturation magnetisation at 0 K)."], "ground_state": {"method": "r²SCAN", "program": "dft", "energy_above_hull_meV_per_atom": 211}, "notes_on_the_results": {"notes": ["By their coarse meshes of k-points, the list's energies can be several meV off.", "The polarisation is averaged over about 0.1 eV, and is negative since it favours the minority spin.", "Another structure of this formula, one from Alexandria in space group Cmme, lies 18 meV per atom below the crystal.", "Spins are opposed in all of the Cr1–Cr2 pairs at 2.48 Å and in none of the Fe1–Fe2 pairs at 2.50 Å.", "This is the lowest state found from 72 collinear starts. The list's distances and energies, per Cr or Fe atom, are from rougher runs with fewer k-points, on one structure close to the final one. With the two compared states relaxed and with the full k-points, this state lies 42 meV per Cr or Fe atom below the state whose large Fe spins are parallel. The list leaves out further states, from +139 up."]}}